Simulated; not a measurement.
{"formula": "Pr2Re3Si5", "space_group": "P4/mnc", "property": "plasma frequency and Fermi velocity", "method": {"name": "r²SCAN", "program": "Our DFT code and BoltzTraP2 26.3.1", "known_error": "In our tests on 28 metals, its plasma frequencies missed the measured ones by 13% in the median and were mostly too high, most of all in the magnets Fe and FeSn, at 1.7 and 2.6 times the measured."}, "notes": ["BoltzTraP2 interpolated the bands from 236 irreducible k-points. The sums over the Fermi surface are at 300 K, without spin–orbit coupling. The plasma frequency is Drude's, unscreened. All electrons are taken to have one mean free path λ, which isn't calculated. Correlations that make electrons heavier are left out.", "The remaining notes are on the crystal's structure and ground state.", "Pr is calculated as trivalent, with its 4f electrons held in the core, so their moment and levels are left out. Its PAW file is pslibrary's, regenerated with an added f projector that was set by agreement with VASP.", "The ground state's values with spin–orbit coupling are our DFT code's without it, plus the changes that VASP finds in r²SCAN, since our DFT code can't add it with our PAW files that hold 4f electrons in the core."], "structure": {"cell": {"a": 11.006, "c": 5.772}, "sites": [["Pr", "8h", 0.0773, 0.2361, 0], ["Re", "4d", 0, 0.5, 0.25], ["Re", "8h", 0.3508, 0.6262, 0], ["Si", "4e", 0, 0, 0.2742], ["Si", "8g", 0.171, 0.671, 0.25], ["Si", "8h", 0.1826, 0.4784, 0]], "relaxed_in": "r²SCAN", "starting_structure": "a calculated one from the Materials Project"}, "values": {"plasma_frequency_eV": 1.69, "rms_fermi_velocity_1e5_m_per_s": 2.28, "resistivity_times_mean_free_path_1e-16_ohm_m2": 41.7, "lowest_plasma_frequency_eV": 1.13, "highest_plasma_frequency_eV": 2.46, "resistivity_times_mean_free_path_along_best_axis_1e-16_ohm_m2": 20.4, "resistivity_times_mean_free_path_along_worst_axis_1e-16_ohm_m2": 86.9}, "ground_state": {"method": "r²SCAN", "program": "our DFT code", "energy_above_hull_meV_per_atom": 3, "magnetic_order_without_4f_moments": "none"}, "notes_on_the_results": {"notes": ["The plasma frequency is 1.13 eV in the ab plane and 2.46 along c, with a root mean square of 1.69. On their own k-mesh, these sums have 0.37 states per eV and atom at the Fermi level.", "The resistivity times λ is 86.9 × 10⁻¹⁶ Ω m² in the ab plane and 20.4 along c, with a harmonic mean of 41.7."]}, "run_times": {"this_property": ["Our DFT code, r²SCAN single point with band energies, 7 runs (40 atoms, 72 k-points): from 24 s (bands at 21 k-points) to 2.1 min (bands at 320 k-points) on 16 vCPUs (AMD EPYC), summing to 9.1 min.", "BoltzTraP2, band interpolation and Boltzmann transport, 4 runs (40 atoms, 12 bands): from 2 s (21 irreducible k-points) to 3 s (236 irreducible k-points) on 4 vCPUs (AMD EPYC), summing to 10 s.", "Together these used 2.4 vCPU-hours."]}}